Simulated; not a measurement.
{"formula": "Bi2NiGeO6", "space_group": "R3", "property": "band gap and magnetic moments under pressure", "method": {"name": "r²SCAN+U (U = 2.4 eV on Ni), from cells of slightly less and more volume with the shape and atoms relaxed, at 0 K", "program": "dft", "known_error": "In our tests of r²SCAN on nine mostly stiff crystals without moments, the gap's dE/d ln V was on average 1.0 eV from the measured one and its dE/dP 7 meV per GPa, though a soft crystal's error per GPa can be many times that, and those tests say nothing of a magnet's slopes."}, "notes": ["The slopes leave out spin–orbit coupling, which can change them.", "The remaining notes are on the crystal's structure and ground state.", "In our tests on oxides of divalent Mn or Ni, the gap in r²SCAN with a U was mostly too narrow, by up to 1.8 eV.", "With spin–orbit coupling a gap in r²SCAN+U is usually too narrow, so it needn't be nearer the real one than the gap without.", "r²SCAN+U can choose the wrong magnetic order, or give one to a crystal that really has none."], "caution": "Some of these results are doubtful; see the notes after them.", "values": {"gap_slope_with_pressure_meV_per_GPa": 7.7, "gap_slope_with_log_volume_eV": -0.89, "least_direct_gap_slope_with_log_volume_eV": -1.03, "log_moment_slope_with_log_volume": -0.03, "hydrostatic_bulk_modulus_GPa": 116}, "structure": {"cell": {"a": 5.524, "c": 13.636}, "sites": [["Bi", "3a", 0, 0, 0], ["Bi", "3a", 0, 0, 0.5005], ["Ni", "3a", 0, 0, 0.2257], ["Ge", "3a", 0, 0, 0.721], ["O", "9b", 0.0006, 0.441, 0.4559], ["O", "9b", 0.115, 0.7487, 0.2945]], "relaxed_in": "r²SCAN+U (U = 2.4 eV on Ni)", "starting_structure": "a calculated one from the Alexandria database"}, "ground_state": {"method": "r²SCAN+U", "program": "dft", "energy_above_hull_meV_per_atom": 66, "band_gap_eV": 3.26, "band_gap_with_spin_orbit_eV": 2.93, "magnetic_order": "antiferromagnetic"}, "notes_on_the_results": {"notes": ["With 2% less and more volume (steps of 0.02 in ln V), and the shape and atoms relaxed, in the same magnetic order, the pressure changes by +2.48 and −2.16 GPa, which is a bulk modulus of 116 GPa. Each 1% of volume changes a by 0.23% and c by 0.54%.", "The r²SCAN+U gap changes by +15 meV when squeezed and by −20 meV when stretched, so dE/d ln V is −0.89 eV and dE/dP is 7.7 meV per GPa.", "The least direct gap changes by +18 meV when squeezed and by −24 meV when stretched, so its dE/d ln V is −1.03 eV and its dE/dP is 8.9 meV per GPa.", "The integral of the spin density's size, which is 0.20 μB per atom, changes by +0.05% when squeezed and by −0.06% when stretched, so d ln m/d ln V is −0.03.", "A slope of under 1 eV in the volume is within the method's error, so even its sign is unsure."]}, "run_times": {"this_property": ["r²SCAN+U relaxation in a fixed cell, 9 runs (20 atoms, 150 k-points, spin-polarised): from 1.7 min (3 steps) to 3.2 min (6 steps) on 16 vCPUs (AMD EPYC), summing to 23 min.", "r²SCAN+U single point with band energies, 3 runs (20 atoms, 150 k-points, bands at 65 k-points, spin-polarised): 41 to 44 s each on 16 vCPUs (AMD EPYC), summing to 2.1 min.", "Together these used 6.7 vCPU-hours."]}}